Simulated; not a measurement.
{"formula": "LaY2Bi3", "space_group": "P-3m1", "property": "band gap", "method": {"name": "HSE06, without phonons or spin–orbit coupling, but for the values that name the coupling", "program": "dft", "known_error": "In our tests HSE06 closed several narrow gaps, of up to 0.3 eV, and an optical one of 0.75 eV. A zero can also be false where the real crystal has a lower symmetry."}, "structure": {"cell": {"a": 4.53, "c": 11.085}, "sites": [["La", "1a", 0, 0, 0], ["Y", "2d", "1/3", "2/3", 0.339], ["Bi", "1b", 0, 0, 0.5], ["Bi", "2d", "1/3", "2/3", 0.822]], "relaxed_in": "r²SCAN+rVV10", "starting_structure": "a calculated one from the Open Quantum Materials Database"}, "values": {"band_gap_eV": 0.0, "band_gap_with_spin_orbit_eV": 0.0}, "ground_state": {"method": "r²SCAN+rVV10", "program": "dft", "energy_above_hull_meV_per_atom": 6, "band_gap_eV": 0.0, "band_gap_with_spin_orbit_eV": 0.0, "magnetic_order": "none"}, "notes_on_the_results": {"notes": ["When HSE06 is made self-consistent with spin–orbit coupling, any gap is still under 0.05 eV.", "The remaining notes are on the crystal's structure and ground state.", "Spin–orbit coupling takes the ground state's density of states at the Fermi level from 0.11 to 0.16 per eV per atom."]}, "run_times": {"this_property": ["HSE06 single point with band energies (6 atoms, 72 k-points, bands at 1 k-point): 17 s on 16 vCPUs (AMD EPYC).", "HSE06+SOC single point (6 atoms, 72 k-points): 1.8 min on 16 vCPUs (AMD EPYC).", "Together these used 33 vCPU-minutes."]}}